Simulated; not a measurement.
{"formula": "RbIBr2", "space_group": "P6_3/mmc", "property": "effective masses", "method": {"name": "r²SCAN+rVV10 without spin–orbit coupling or phonons, as the bare bands' conductivity masses, averaged over each edge's carriers at 300 K", "program": "The DFT code and BoltzTraP2 26.3.1", "known_error": "We have no test on bands as narrow as its holes', whose masses depend strongly on the functional, and whose real carriers often hop as small polarons, while in our tests the electrons' masses of 12 semiconductors were 8% off HSE06's."}, "notes": ["A carrier's mass is the harmonic mean over directions.", "The distance to the next band is the least at one k-point, among the states within 0.1 eV of the edge.", "Spin–orbit coupling on its heavy atoms can change the masses markedly.", "Spin–orbit coupling splits a degenerate valence top, and can make the holes' density-of-states mass lighter.", "The remaining notes are on the crystal's structure and ground state.", "The gap of a halide in r²SCAN+rVV10 is typically 25 to 35% too narrow, by our tests.", "With spin–orbit coupling a gap in r²SCAN+rVV10 is usually too narrow, so it needn't be nearer the real one than the gap without."], "caution": "The crystal's structure or ground state is in some doubt; see the notes after the results.", "values": {"electron_mass_mₑ": 0.93, "electron_masses_by_direction_mₑ": {"in the ab plane": 2.1, "along c": 0.44}, "electron_density_of_states_mass_mₑ": 1.1, "effective_density_of_conduction_states_at_300_K_per_cm3": 3e+19, "conduction_bottom_at": "Γ", "distance_to_the_next_conduction_band_eV": 0.38, "hole_mass_mₑ": 3.0, "hole_masses_by_direction_mₑ": {"in the ab plane": 6.4, "along c": 1.5}, "hole_density_of_states_mass_mₑ": 5.4, "effective_density_of_valence_states_at_300_K_per_cm3": 3.1e+20, "valence_top_at": "Γ", "distance_to_the_next_valence_band_eV": 0.0}, "structure": {"cell": {"a": 5.457, "c": 16.212}, "sites": [["Rb", "2a", 0, 0, 0], ["I", "2c", "1/3", "2/3", 0.25], ["Br", "4f", "1/3", "2/3", 0.0822]], "relaxed_in": "r²SCAN+rVV10", "starting_structure": "a calculated one from the Alexandria database"}, "ground_state": {"method": "r²SCAN+rVV10", "program": "dft", "energy_above_hull_meV_per_atom": 106, "magnetic_order": "none"}, "notes_on_the_results": {"notes": ["Two bands meet at the valence top, to within 5 meV.", "The remaining notes are on the crystal's structure and ground state.", "The crystal lies 106 meV per atom above another structure of this formula, one from our own calculations in space group Pnma."]}, "run_times": {"this_property": ["r²SCAN+rVV10 single point with band energies (8 atoms, 50 k-points, bands at 20 k-points): 10 s on 4 vCPUs (AMD EPYC).", "r²SCAN+rVV10 single point with band energies, 5 runs (8 atoms, 50 k-points): from 5 s (bands at 46 k-points) to 23 s (bands at 320 k-points) on 16 vCPUs (Intel Xeon), summing to 68 s.", "BoltzTraP2, band interpolation and Boltzmann transport (8 atoms, 6 bands, 222 irreducible k-points): 20 s on 4 vCPUs (Intel Xeon).", "Together these used 20 vCPU-minutes."]}}